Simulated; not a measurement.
{"formula": "Li2MnUCl8", "space_group": "P2/m", "property": "magnetic ordering temperature, exchange couplings and magnons", "method": {"name": "r²SCAN+U+rVV10 (U = 1.7 eV on Mn) fit to collinear orders' energies, with a classical Monte Carlo", "program": "The DFT code and UppASD 6.0.2", "known_error": "On oxides and fluorides with a U it was mostly too low, and came within a quarter of the measured ordering temperature for 7 of 9 in our first test but only 1 of 11 in a second, where it gave 0.1 to 2 times the measured one, and it was far too high for a ferromagnetic iodide."}, "notes": ["These values belong to the calculated collinear order, which may well not be the real one, and another order would have others.", "The couplings are from the energies of collinear orders, with the relaxed crystal held. 22 runs were made, in cells of up to 24 atoms. The k-meshes have 16 to 36 points.", "The Curie–Weiss temperature is much rougher than an ordering temperature, and can have the wrong sign where couplings compete.", "With a U the couplings and magnons may still be too strong. Classical spins order too low, which can hide that in the temperature.", "The remaining notes are on the crystal's structure and ground state.", "A partly filled 5f shell has several states in r²SCAN, and a calculation can end in one that is up to 0.1 eV per atom above the lowest, with another gap and another ranking of the magnetic orders. In our tests against measurement, r²SCAN bound uranium's fluorides and chlorides too strongly, by 0.06 to 0.24 eV per atom, and most at its highest valences.", "The ground state's moments on uranium are the spins alone, without the orbital moments that spin–orbit coupling brings. The real moments on uranium, and their order, may be quite different, or they may vanish.", "r²SCAN puts the filled 5f levels of uranium too high and the empty ones too low, so the real gap may be much wider than r²SCAN's, as it was by 1.5 to 2 eV in our tests of three dioxides.", "With spin–orbit coupling a gap in r²SCAN+U+rVV10 is usually too narrow, so it needn't be nearer the real one than the gap without.", "r²SCAN+U+rVV10 can choose the wrong magnetic order, or give one to a crystal that really has none."], "caution": "Some of these results are doubtful; see the notes after them.", "structure": {"cell": {"a": 5.942, "b": 7.686, "c": 6.176, "beta": 93.35}, "sites": [["Li", "2i", 0, 0.2189, 0], ["Mn", "1g", 0.5, 0, 0.5], ["U", "1h", 0.5, 0.5, 0.5], ["Cl", "2m", 0.2367, 0, 0.1799], ["Cl", "2n", 0.2225, 0.5, 0.161], ["Cl", "4o", 0.2644, 0.2468, 0.6693]], "relaxed_in": "r²SCAN+U+rVV10 (U = 1.7 eV on Mn)", "starting_structure": "a calculated one from the Alexandria database"}, "values": {"neel_temperature_K": null}, "ground_state": {"method": "r²SCAN+U+rVV10", "program": "dft", "energy_above_hull_meV_per_atom": 49, "magnetic_order": "antiferromagnetic", "kind_of_order_is_decided_in_this_method": false}, "notes_on_the_results": {"notes": ["The fit is too poor for any of the figures below to be given as a value. Such a misfit comes from couplings of more than two spins, from orbitals that are filled differently in different orders, or from longer couplings than could be fitted.", "They are fitted to E = −Σ J e·e over pairs of unit vectors, so a positive J favours parallel spins. There are 7 couplings, out to 7.3 Å, which take in those of longer bonds. Of the couplings, 6 are too small to tell from none, and taken as none. The fit misses the energies by 11 meV per spin, where those energies span 26 meV per spin. The spins are Mn 5.0 and U 2.0 μB, by the orders' net moments. Spin–orbit coupling is left out, and the functional describes the f moments of U badly, so what follows may be far from the truth.", "The chief couplings in meV, each with the first atom's number of such neighbours and how their spins lie: Mn–U +1.06 (4 at 7.27 Å, opposed).", "All of one atom's couplings add up to: Mn −4.23, U −4.23 meV. In such a sum each counts as positive where it favours this order. In the model, parallel spins lie 4.2 meV per spin below this order, with the structure held.", "Cooled in UppASD, the model ends in a spiral or canted state, 4.2 meV per spin below this order. In that state the Mn–U pairs at 7.27 Å that are opposed in this order have a mean cosine of +1.00. The gain is under twice what the fit misses its own energies by, so it doesn't show which state is really lower.", "In a classical Monte Carlo (UppASD) the cooled state orders at 7.3 K, against 16 K in mean field. That state isn't the collinear order that was calculated. In one direction its order has next to no stiffness, since its layers or chains are hardly coupled or since couplings cancel, and a lone layer or chain of such spins never quite orders. So the Monte Carlo's figure is only an estimate: the temperature at which the order spreads across the finite sample that was simulated, or across one of its layers. Whether and where the real crystal orders would depend on its anisotropy and on quantum fluctuations, which are left out. The Curie–Weiss temperature is +11 K for these classical spins.", "With the same couplings, quantum spins that all had one S would have mean-field and Curie–Weiss temperatures (S + 1)/S times as large as these classical ones. But the model's moments differ in size, and if the real spins do too, no such factor holds.", "The remaining notes are on the crystal's structure and ground state.", "The magnetic order is undecided, since the lowest states are too close to rank with confidence."]}, "run_times": {"this_property": ["r²SCAN+U+rVV10 single point, 20 runs (24 atoms, spin-polarised): from 42 s to 1.9 min (both of those: 16 k-points) on 16 vCPUs (Intel Xeon), summing to 24 min.", "r²SCAN+U+rVV10 single point, 2 runs (12 atoms, 36 k-points, spin-polarised): 96 s to 1.7 min each on 4 vCPUs (Intel Xeon).", "UppASD, classical Heisenberg Monte Carlo temperature scan with the model's ground state (4 spins and 8 couplings per cell, supercells of some thousands of spins): 75 s on 16 vCPUs (AMD EPYC).", "Together these used 6.8 vCPU-hours."]}}